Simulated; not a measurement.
{"formula": "Sr2AlGeP", "space_group": "P2_1/m", "property": "point defect", "of": {"defect": "Sr vacancy", "site": ["Sr", "2e", 0.176, 0.25, 0.4004]}, "method": {"name": "r²SCAN+rVV10 supercell at one k-point, searched from several starting structures in PBEsol, corrected for its size, and set against HSE06's band edges", "program": "VASP 6.6.1, with our DFT code for the band edges and the permittivity, and pydefect 0.10.1 for the correction"}, "notes": ["Charges from +2 to −2 were calculated, in a supercell of 50 atoms whose images lie 10.9 Å apart. There, at one mean-value k-point, away from Γ, VASP relaxed 22 defect structures with PBEsol, and then, with r²SCAN+rVV10, the best at each charge that the defect held. A relaxation stops, often at its first step in the second functional, once it is predicted to gain under 4 meV more in the first or 8 meV in the second, and that gain is counted. One that runs out of steps may have up to 50 meV left. The size correction (after Kumagai and Oba) uses a static permittivity of 17 to 22 by axis. Of two sites it is on the one that is lowest at a charge of −2, by 0.22 eV in PBEsol. Its other charges were started only there, and on another site its levels may differ.", "At a charge of 0 or above, the vacancy's holes can bond the anions around it in many ways. So further starting structures brought those anions together, or moved one towards the empty site. The most promising new structures, if any, were also relaxed in r²SCAN+rVV10, and count where it finds them clearly lower. A still lower one isn't ruled out.", "Only the nearest neighbours are listed, so longer bonds may be left out."], "caution": "Some of these results are doubtful; see the notes after them.", "structure": {"cell": {"a": 7.521, "b": 4.246, "c": 9.296, "beta": 107.16}, "sites": [["Sr", "2e", 0.176, 0.25, 0.4004], ["Sr", "2e", 0.2295, 0.25, 0.9625], ["Al", "2e", 0.5078, 0.25, 0.7311], ["Ge", "2e", 0.6812, 0.25, 0.3031], ["P", "2e", 0.8235, 0.25, 0.8238]], "relaxed_in": "r²SCAN+rVV10", "starting_structure": "a calculated one from the Alexandria database"}, "values": {"host_band_gap_eV": 0.68, "stable_charges": [0, -2], "transition_levels": [{"charges": "0/-2", "above_valence_band_eV": 0.2, "below_conduction_band_eV": 0.49}], "formation_energy_with_fermi_level_at_valence_band_top_eV": {"+2": 3.86, "0": 3.46, "-2": 3.85}, "formation_energy_with_fermi_level_in_mid_gap_eV": 3.17, "growth_for_these_energies": {"favours_the_defect": "most", "chemical_potentials_from_elements_at_0_K_eV": {"Sr": -0.89}, "in_equilibrium_with": ["the phases into which the crystal would decompose, in its place", "solid Sr₃Al₂Ge₄ from the Materials Project", "solid SrGe from the Materials Project", "solid SrAlGe (structure by analogy)"]}, "opposite_growth": {"chemical_potentials_from_elements_at_0_K_eV": {"Sr": -0.85}, "in_equilibrium_with": ["the phases into which the crystal would decompose, in its place", "solid Sr₃Al₂Ge₂ from the Materials Project", "solid SrAlGe (structure by analogy)"], "adds_to_formation_energy_eV": 0.04}}, "ground_state": {"method": "r²SCAN+rVV10", "program": "our DFT code", "energy_above_hull_meV_per_atom": 47, "magnetic_order": "none"}, "notes_on_the_results": {"notes": ["Aligned by the mean electrostatic potential, HSE06's valence-band top lies 0.20 eV below r²SCAN+rVV10's, and its conduction-band bottom 0.09 eV above r²SCAN+rVV10's, whose gap is 0.40 eV with the supercell's settings. Unless it is said below, a deep level stays put while those edges move, so its depth changes by that edge's shift.", "The level (0/−2) takes more than one electron at once (negative U), and there the charge −1 lies 0.16 eV higher by a hydrogen-like estimate. No positive state was found to be stable in the gap (though the crossing (+2/0) lies only 0.20 eV inside the valence band).", "At a charge of −2, its 2 nearest P (at first 2.98 Å away) move about 0.05 Å outwards, its nearest Al (at first 3.34 Å away) moves about 0.15 Å inwards, and its 3 nearest Ge (at first 3.39 to 3.56 Å away) move about 0.15 Å outwards. At a charge of 0, one P atom nearby moves 1.1 Å towards the site, and then has 1 P at 2.26 Å and 1 Al at 2.34 Å, while one other P atom moves 1.0 Å towards the site.", "At a charge of +2 it or the atoms near it can rearrange, but the best such structure that was found misses being stable by 0.40 eV where it comes nearest: one Ge atom nearby moves 4.6 Å, into the empty site, and then has 2 P at 2.50 Å, 1 Ge at 2.93 Å and 3 Al at 2.95 to 2.98 Å.", "These energies put the crystal 47 meV per atom above its competing phases of other formulas, so it is taken as level with them, which narrows the chemical potentials' range or fixes them.", "The remaining notes are on the crystal's structure and ground state.", "In r²SCAN+rVV10, a gap as narrow as this crystal's is often half the real one, or less."], "on_the_method": {"known_error": "This sort of defect wasn't checked systematically, but donors' levels deeper than 0.1 eV were 0.4 eV from measured ones on average, and anion vacancies' 0.6 eV; formation energies were 0.5 eV off for Schottky and Frenkel pairs, nearly all in halides, and a like calculation of neutral oxygen vacancies was 0.8 eV off."}}, "run_times": {"this_property": ["Our DFT code, r²SCAN single point, 2 runs (10 atoms): 9 s (36 k-points) and 24 s (144 k-points) on 4 vCPUs (AMD EPYC).", "Our DFT code, r²SCAN single point with band energies (10 atoms, 84 k-points, bands at 142 k-points): 16 s on 16 vCPUs (AMD EPYC).", "Our DFT code, r²SCAN single point with band energies, 3 runs (10 atoms, 84 k-points): from 18 s to 19 s (both of those: bands at 30 k-points) on 4 vCPUs (AMD EPYC), summing to 55 s.", "Our DFT code, HSE06 single point with band energies (10 atoms, 48 k-points, bands at 4 k-points): 1.9 min on 16 vCPUs (Intel Xeon).", "Our DFT code, r²SCAN single point with band energies (10 atoms, 72 k-points, bands at 4 k-points): 12 s on 4 vCPUs (Intel Xeon).", "Our DFT code, r²SCAN DFPT Γ-point phonons, permittivity and Born charges with their ground state (10 atoms, 84 k-points, 360-point k-mesh for the density and further k-points of its own for the field's response): 4.4 min on 16 vCPUs (Intel Xeon).", "pydefect, finite-size charge corrections, 20 runs: 2 to 4 s each on 4 vCPUs, summing to 49 s.", "Its runs, timed or not, include those on the perfect crystal, and any on an element, but not those behind its hull of competing phases."]}}